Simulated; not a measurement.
{"formula": "CoZr2S4", "space_group": "Cm", "property": "Bader charges", "method": {"name": "r²SCAN, with Bader's analysis of the density", "program": "our DFT code", "known_error": "In our tests on over 100 crystals, our DFT code's and VASP's mean charges of an element differed by 0.01 e in the median, and by about 0.3 e at most, in perchlorates, where our DFT code's match a calculation with all the electrons."}, "notes": ["Sites are numbered by element in the order of the structure's list, and are given only where an element's atoms differ by 0.05 e or more.", "A range is over the atoms of one site, which the magnetic order or its distortion makes unlike.", "A Bader charge is not an oxidation state: in a salt it's usually smaller, and in an alloy it also counts how the atoms share the space.", "Our own script averages the atoms' charges, and gives any maximum of the density on a bond between two like atoms of a non-metal or metalloid to those atoms.", "The remaining notes are on the crystal's structure and ground state.", "r²SCAN's large moments can open a gap in a chalcogenide or pnictide of Fe, Co or Ni that is really a metal, as FeSe is, though a real gap may also be over twice as wide.", "r²SCAN can choose the wrong magnetic order, or give one to a crystal that really has none.", "r²SCAN puts the magnetic metals Cr, Fe and Co too low in energy beside many of their compounds, so this crystal's energy above the hull may be too high."], "caution": "The crystal's structure or ground state is in some doubt; see the notes after the results.", "structure": {"cell": {"a": 13.263, "b": 3.669, "c": 6.32, "beta": 117.77}, "sites": [["Co", "2a", 0, 0, 0], ["Zr", "2a", 0.1778, 0, 0.4995], ["Zr", "2a", 0.6751, 0, 0.0109], ["S", "2a", 0.0517, 0, 0.7096], ["S", "2a", 0.3036, 0, 0.2956], ["S", "2a", 0.5441, 0, 0.2108], ["S", "2a", 0.8033, 0, 0.7916]], "relaxed_in": "r²SCAN", "starting_structure": "a calculated one from the Materials Project"}, "values": {"mean_charges_e": {"Co": 0.49, "Zr": 2.03, "S": -1.14}, "charges_of_unlike_sites_e": {"Co": {"from": 0.4, "to": 0.58}}, "mean_basin_volumes_Å3": {"Co": 12.2, "Zr": 12.6, "S": 24.6}}, "ground_state": {"method": "r²SCAN", "program": "our DFT code", "energy_above_hull_meV_per_atom": 43, "magnetic_order": "ferromagnetic", "kind_of_order_is_decided_in_this_method": false}, "notes_on_the_results": {"notes": ["The remaining notes are on the crystal's structure and ground state.", "The magnetic order is undecided, since an order that lay near or below parallel spins in rougher runs has no final run on this structure.", "A distortion to a lower symmetry strains the crystal by up to 0.3% and shifts atoms by up to 0.07 Å, which is averaged out in the structure that is given."]}, "run_times": {"this_property": ["Our DFT code, r²SCAN single point with Bader charges (28 atoms, 96 k-points, spin-polarised): 5.9 min on 16 vCPUs (AMD EPYC)."]}}